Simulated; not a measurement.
{"material": "amorphous SiO₂/largely crystalline HfO₂ with an oxide layer of 75% Ga and 25% La", "family": "dipole layers between amorphous silica and largely crystalline hafnia", "design": {"dopant": "Ga", "codopant": "La", "share": 25}, "added_cations_1e14_per_cm2": {"Ga": 5.44, "La": 1.81}, "method": "Learned potentials made this structure. NEP89 quenched the two films, and PET-MAD relaxed them, and then, with every mass set to 25 u, melted the middle of the stack at 5000 K, held it at 3200 K for 4.5 ps, cooled it to 1400 K in 9 ps and then to 100 K, and relaxed it. r²SCAN at 500 eV (PAW, Γ point, dipole correction) then relaxed it for up to 12 steps, towards 0.12 eV/Å. Atoms tagged 0 stayed where the potentials put them, and those tagged 2 moved as one body. The undoped stacks' and crystalline oxides' values were calculated beforehand in the DFT code, with the same PAW files. A threshold shift is the vacuum step of a blank, which is the same stack with a layer of HfO₂, less this stack's.", "check_against_measurements": "This method missed its check: for six elements, differences between mean shifts were 0.32 V off, where 0.25 was allowed and predicting no change gives 0.44. That supports a large change's direction, and not its size. The other quantities are unchecked. No measured shift was compared for Ga.", "limits": "There is no silicon channel, gate metal or fixed charge, and the layer was put at the interface by hand. The potentials have no explicit long-range electrostatics. PET-MAD's energies favour large dipoles more than r²SCAN's do, so it probably exaggerates differences between layers. The slab's free faces can set its gap. The melt's height is fixed by an assumed volume for each oxide, which the added thickness mostly repeats.", "note": "This is one small glass. Its step scatters from glass to glass by 0.6 to 1.2 V, depending on the layer, so only the mean of many is a prediction. A state's shares are as the DFT code divides it among the atoms, and another division would give other shares.", "zero_of_the_shifts": "The blank only adds HfO₂ to HfO₂, which should shift nothing, yet its vacuum step lies 0.26 ± 0.05 V from that of the stack with no layer, for an unknown cause. So the zero of these shifts is unsure by about that much, and those from the blank were mostly more negative than the measured ones. This layer's mean shift is negative from the blank and positive from the stack with no layer, so the calculation doesn't show which way it moves a threshold.", "threshold_shift_of_all_cells_V": {"mean": -0.151, "standard_error": 0.07, "cells": 128, "mean_from_the_stack_with_no_layer": 0.114}, "r2SCAN": {"vacuum_step_hafnia_less_silica_eV": -1.09, "slab_gap_eV": 3.851, "highest_filled_state_shares": {"O": 0.91, "Si": 0.01, "Hf": 0.01, "La": 0.05, "Ga": 0.02}, "lowest_empty_state_shares": {"O": 0.45, "Si": 0.01, "Hf": 0.08, "La": 0.24, "Ga": 0.21}, "threshold_shift_V": -0.503, "largest_force_left_eV_per_angstrom": 0.488, "dopants": {"Ga": {"effective_coordination_number": 4.25, "oxygen_bond_angstrom": 1.884, "share_of_its_oxygens_on_Si": 0.33, "share_of_its_oxygens_on_Hf": 0.57}, "La": {"effective_coordination_number": 4.24, "oxygen_bond_angstrom": 2.383, "share_of_its_oxygens_on_Si": 0.1, "share_of_its_oxygens_on_Hf": 0.8}}, "Si_O_Si_bridges": 44, "oxygens_on_one_Si": 8, "O_O_bonds": 0}, "structure_from_the_learned_potentials": {"cell_angstrom": [10.5, 10.5, 29.0], "elements": "O O O Si O O Si O O Si Si Si O O Si Si O Si O Si O Si Si Si O O Si O Si O O O Si Si O O Si O O Si O O Si O O O O O O O O O O Si O Si Si O O Si O O O O O O O O Si O O O O O O O Hf Hf Hf Hf Hf Hf O Hf O Hf O O O O Hf O Hf O O O Hf O O Hf O O O O O O Hf Hf O O O O Hf Hf O O O O O O O O O O Hf O O O O O Hf Hf Hf Hf O Hf O Hf O O O O O Hf O O La O La Ga Ga Ga O O O Ga O O Ga O O O O Ga", "tags": "10010000100000111011110111110010001010000100001011110011000110000111010121122221211111121222112222112211111121212121211121222121221122221212122111111111111111111111", "positions_angstrom": [[1.65, 8.545, 12.182], [1.394, 6.51, 7.594], [8.62, 4.161, 5.337], [0.905, 5.71, 10.54], [8.257, 10.079, 8.876], [5.277, 7.773, 5.808], [3.845, 8.242, 6.376], [9.301, 0.424, 6.775], [4.841, 8.033, 10.494], [4.896, 7.31, 9.087], [1.675, 0.043, 8.962], [8.517, 4.153, 8.465], [9.757, 8.275, 7.508], [2.667, 0.768, 7.925], [7.841, 10.201, 10.46], [7.16, 2.454, 11.2], [5.84, 2.292, 12.141], [6.628, 7.547, 6.662], [4.274, 5.852, 9.397], [2.341, 9.98, 12.064], [4.115, 2.098, 10.145], [7.878, 8.015, 12.561], [4.367, 3.67, 6.379], [5.305, 9.166, 11.55], [8.165, 1.174, 11.105], [10.25, 5.062, 11.447], [8.618, 5.118, 11.335], [1.155, 5.905, 13.863], [2.022, 5.938, 6.212], [6.277, 7.185, 8.229], [8.481, 9.009, 11.378], [3.202, 4.806, 6.245], [3.911, 0.792, 6.915], [8.727, 9.536, 7.426], [6.552, 2.692, 9.685], [3.847, 7.892, 7.98], [1.128, 6.16, 15.443], [3.892, 2.138, 5.957], [4.679, 3.568, 7.969], [0.535, 7.675, 8.315], [0.061, 2.708, 6.506], [7.998, 3.703, 11.887], [7.195, 4.681, 6.007], [7.486, 8.92, 6.595], [1.434, 8.998, 8.558], [0.747, 5.16, 5.495], [8.501, 8.148, 14.036], [3.81, 9.864, 6.134], [0.221, 6.933, 9.735], [6.217, 10.142, 10.617], [6.287, 8.465, 12.649], [3.238, 2.413, 12.758], [7.202, 4.192, 7.545], [10.064, 4.243, 6.156], [8.034, 6.455, 12.028], [3.292, 5.16, 10.438], [5.148, 2.332, 8.897], [7.341, 6.294, 5.946], [0.371, 0.977, 8.761], [4.323, 2.7, 11.666], [2.058, 0.083, 10.548], [2.702, 7.331, 5.622], [9.688, 4.899, 7.608], [8.979, 2.593, 8.581], [5.714, 4.137, 5.529], [1.878, 4.612, 9.754], [4.23, 4.316, 11.405], [8.264, 5.054, 9.762], [9.943, 1.676, 7.63], [2.313, 6.183, 11.363], [5.21, 1.019, 7.911], [4.017, 9.891, 12.181], [10.002, 0.848, 23.663], [9.96, 9.67, 19.927], [4.871, 1.535, 17.765], [1.253, 3.241, 21.647], [3.006, 4.658, 22.129], [1.253, 1.996, 23.235], [8.259, 7.24, 23.238], [8.306, 3.104, 19.432], [6.505, 4.659, 22.128], [9.949, 0.431, 18.207], [9.894, 9.973, 16.244], [2.956, 5.614, 18.345], [3.038, 7.072, 19.847], [3.012, 0.282, 18.196], [1.347, 4.074, 17.997], [8.264, 8.49, 21.656], [3.853, 7.35, 13.91], [1.255, 5.769, 21.848], [10.006, 9.904, 22.141], [1.256, 8.49, 21.655], [1.272, 2.813, 19.574], [6.591, 9.608, 15.762], [10.009, 8.537, 23.618], [3.004, 8.539, 23.611], [8.254, 1.993, 23.233], [3.002, 3.291, 23.604], [2.431, 5.364, 16.157], [6.363, 5.747, 17.793], [10.003, 3.289, 23.609], [4.754, 0.52, 21.844], [9.966, 1.84, 19.809], [8.831, 2.107, 17.593], [4.519, 6.833, 17.814], [6.598, 7.086, 19.308], [4.772, 8.168, 19.552], [1.248, 8.178, 19.618], [4.756, 5.773, 21.84], [10.285, 5.481, 16.165], [6.502, 3.29, 23.599], [3.065, 4.362, 19.969], [3.002, 9.907, 22.137], [9.965, 5.828, 18.303], [3.009, 6.096, 23.657], [10.004, 4.406, 19.892], [8.256, 0.517, 21.849], [9.947, 7.117, 19.918], [1.259, 1.462, 17.957], [3.113, 1.834, 19.646], [3.004, 0.85, 23.66], [8.001, 9.946, 18.094], [1.252, 0.518, 21.85], [4.752, 3.246, 21.645], [6.504, 9.908, 22.137], [6.453, 9.546, 20.062], [6.506, 6.096, 23.656], [4.808, 9.553, 18.089], [8.26, 3.241, 21.647], [8.257, 5.77, 21.845], [8.156, 8.574, 15.979], [4.873, 2.972, 19.534], [4.753, 1.996, 23.229], [4.757, 7.243, 23.235], [10.005, 6.094, 23.661], [10.006, 4.656, 22.133], [1.268, 6.715, 18.171], [1.256, 7.241, 23.239], [3.321, 2.591, 15.655], [6.507, 8.538, 23.609], [2.992, 9.612, 19.954], [4.755, 8.495, 21.653], [6.502, 0.85, 23.657], [8.276, 8.386, 19.514], [8.862, 7.481, 17.72], [6.552, 3.466, 15.878], [4.648, 8.365, 15.62], [1.369, 7.735, 15.634], [8.767, 3.455, 15.787], [4.969, 2.846, 16.406], [1.829, 3.556, 16.256], [6.315, 0.234, 18.484], [2.829, 10.187, 16.195], [4.701, 4.234, 17.836], [6.649, 1.813, 19.496], [1.152, 9.433, 16.117], [6.78, 6.871, 16.263], [1.224, 9.478, 18.083], [2.228, 1.856, 14.137], [8.216, 4.663, 17.912], [6.476, 4.328, 19.92], [0.784, 2.711, 15.026], [1.779, 0.286, 13.37], [2.3, 7.12, 13.084]]}, "structure_after_r2SCAN": {"cell_angstrom": [10.5, 10.5, 29.0], "elements": "O O O Si O O Si O O Si Si Si O O Si Si O Si O Si O Si Si Si O O Si O Si O O O Si Si O O Si O O Si O O Si O O O O O O O O O O Si O Si Si O O Si O O O O O O O O Si O O O O O O O Hf Hf Hf Hf Hf Hf O Hf O Hf O O O O Hf O Hf O O O Hf O O Hf O O O O O O Hf Hf O O O O Hf Hf O O O O O O O O O O Hf O O O O O Hf Hf Hf Hf O Hf O Hf O O O O O Hf O O La O La Ga Ga Ga O O O Ga O O Ga O O O O Ga", "tags": "10010000100000111011110111110010001010000100001011110011000110000111010121122221211111121222112222112211111121212121211121222121221122221212122111111111111111111111", "positions_angstrom": [[1.727, 8.524, 11.921], [1.394, 6.51, 7.594], [8.62, 4.161, 5.337], [0.906, 5.632, 10.415], [8.257, 10.079, 8.876], [5.277, 7.773, 5.808], [3.845, 8.242, 6.376], [9.301, 0.424, 6.775], [4.827, 8.024, 10.494], [4.896, 7.31, 9.087], [1.675, 0.043, 8.962], [8.517, 4.153, 8.465], [9.757, 8.275, 7.508], [2.667, 0.768, 7.925], [7.817, 10.216, 10.427], [7.138, 2.461, 11.199], [5.82, 2.311, 12.14], [6.628, 7.547, 6.662], [4.348, 5.811, 9.393], [2.34, 9.986, 12.007], [4.121, 2.024, 10.107], [7.968, 8.022, 12.436], [4.367, 3.67, 6.379], [5.309, 9.147, 11.542], [8.131, 1.173, 11.111], [10.268, 4.953, 11.334], [8.64, 5.096, 11.289], [1.219, 6.0, 13.523], [2.022, 5.938, 6.212], [6.277, 7.185, 8.229], [8.501, 8.983, 11.227], [3.202, 4.806, 6.245], [3.911, 0.792, 6.915], [8.727, 9.536, 7.426], [6.546, 2.709, 9.685], [3.847, 7.892, 7.98], [1.242, 6.426, 15.063], [3.892, 2.138, 5.957], [4.679, 3.568, 7.969], [0.535, 7.675, 8.315], [0.061, 2.708, 6.506], [7.999, 3.703, 11.878], [7.195, 4.681, 6.007], [7.486, 8.92, 6.595], [1.434, 8.998, 8.558], [0.747, 5.16, 5.495], [8.744, 8.269, 13.801], [3.81, 9.864, 6.134], [0.176, 6.882, 9.694], [6.195, 10.142, 10.602], [6.374, 8.475, 12.603], [3.209, 2.031, 12.628], [7.202, 4.192, 7.545], [10.064, 4.243, 6.156], [8.098, 6.433, 12.008], [3.282, 5.07, 10.316], [5.148, 2.332, 8.897], [7.341, 6.294, 5.946], [0.371, 0.977, 8.761], [4.274, 2.588, 11.635], [2.082, 0.159, 10.531], [2.702, 7.331, 5.622], [9.688, 4.899, 7.608], [8.979, 2.593, 8.581], [5.714, 4.137, 5.529], [1.871, 4.529, 9.61], [4.064, 4.196, 11.395], [8.22, 5.061, 9.741], [9.943, 1.676, 7.63], [2.327, 6.158, 11.144], [5.21, 1.019, 7.911], [4.03, 9.885, 12.202], [10.171, 1.025, 23.142], [10.182, 9.863, 19.374], [5.079, 1.741, 17.215], [1.422, 3.418, 21.126], [3.174, 4.835, 21.607], [1.422, 2.173, 22.714], [8.428, 7.417, 22.717], [8.474, 3.281, 18.927], [6.674, 4.836, 21.606], [10.162, 0.64, 17.686], [10.045, 10.23, 15.715], [3.114, 5.845, 17.891], [3.215, 7.3, 19.342], [3.161, 0.532, 17.69], [1.468, 4.334, 17.522], [8.433, 8.667, 21.134], [4.066, 7.299, 13.502], [1.424, 5.946, 21.326], [10.175, 10.082, 21.62], [1.425, 8.667, 21.133], [1.424, 3.044, 19.071], [6.728, 9.878, 15.384], [10.178, 8.714, 23.096], [3.173, 8.716, 23.09], [8.423, 2.17, 22.712], [3.172, 3.468, 23.082], [2.575, 5.652, 15.724], [6.539, 5.878, 17.234], [10.172, 3.466, 23.087], [4.923, 0.697, 21.323], [10.12, 2.029, 19.297], [8.999, 2.312, 17.073], [4.701, 7.015, 17.307], [6.781, 7.279, 18.77], [4.958, 8.36, 19.011], [1.422, 8.454, 19.06], [4.925, 5.95, 21.318], [10.413, 5.744, 15.763], [6.671, 3.467, 23.078], [3.186, 4.554, 19.482], [3.171, 10.084, 21.616], [10.153, 6.032, 17.896], [3.178, 6.273, 23.135], [10.197, 4.578, 19.426], [8.425, 0.694, 21.327], [10.12, 7.328, 19.458], [1.42, 1.707, 17.488], [3.298, 2.037, 19.106], [3.173, 1.027, 23.138], [8.195, 10.146, 17.595], [1.421, 0.695, 21.329], [4.921, 3.423, 21.123], [6.673, 10.084, 21.615], [6.596, 9.752, 19.513], [6.675, 6.273, 23.134], [4.902, 9.744, 17.531], [8.429, 3.418, 21.125], [8.426, 5.946, 21.323], [8.331, 8.868, 15.652], [5.067, 3.147, 19.042], [4.922, 2.173, 22.708], [4.926, 7.42, 22.713], [10.174, 6.272, 23.139], [10.175, 4.833, 21.611], [1.432, 6.971, 17.673], [1.425, 7.418, 22.718], [3.5, 2.941, 15.264], [6.676, 8.715, 23.087], [3.138, 9.838, 19.435], [4.924, 8.672, 21.131], [6.671, 1.027, 23.136], [8.434, 8.574, 19.019], [9.056, 7.703, 17.256], [6.7, 4.022, 15.652], [4.908, 8.443, 15.133], [1.57, 8.006, 15.1], [8.992, 3.714, 15.319], [5.137, 3.184, 15.976], [1.978, 3.861, 15.766], [6.476, 0.425, 17.881], [2.876, 10.758, 15.552], [4.806, 4.451, 17.418], [6.831, 1.992, 18.955], [1.276, 9.771, 15.274], [6.931, 7.141, 15.801], [1.472, 9.714, 17.452], [2.406, 1.664, 14.222], [8.428, 4.898, 17.489], [6.643, 4.507, 19.414], [0.914, 2.801, 14.76], [1.653, 0.108, 13.388], [2.46, 7.136, 12.792]]}, "run_times": ["melt and quench of 2 cells with the learned potential PET-MAD, 64 runs (164 atoms): 2,254 to 5,695 s each on 4 vCPUs (AMD EPYC, Intel Xeon).", "r²SCAN relaxation, 128 runs (164 atoms): 129 to 1,368 s each on 16 vCPUs (AMD EPYC, Intel Xeon).", "HSE06 single point, 4 runs (164 atoms): 398 to 776 s each on 16 vCPUs (AMD EPYC)."]}